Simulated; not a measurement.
{"formula": "CaLa2O4", "space_group": "Pnma", "property": "electric field gradients and quadrupole couplings", "method": {"name": "r²SCAN", "program": "dft", "known_error": "In our tests on 74 crystals, 83 quadrupole couplings of various elements lay typically 10% from the measured ones, and within 25% four times in five, though small ones can be far off."}, "notes": ["The gradients are for atoms at rest. Vzz is the tensor's principal value of largest size. A coupling is the size of eQVzz/h, for the isotope's tabulated quadrupole moment Q (Stone, IAEA, INDC(NDS)-0833, 2021). A site's number counts its element's sites in the structure's order.", "The remaining notes are on the crystal's structure and ground state.", "The gap in r²SCAN is typically 20 to 30% too narrow, by our tests."], "caution": "Some of these results are doubtful; see the notes after them.", "values": {"sites": {"Ca": {"Vzz_1e21_V_per_m2": 2.55, "asymmetry": 0.1, "isotope": "43Ca", "quadrupole_coupling_size_MHz": 2.52, "highest_NQR_line_MHz": 0.539}, "La1": {"Vzz_1e21_V_per_m2": 21.0, "asymmetry": 0.13, "Vzz_axis": "at 73° to its shortest bond (to O)", "isotope": "139La", "quadrupole_coupling_size_MHz": 104, "highest_NQR_line_MHz": 22.4}, "La2": {"Vzz_1e21_V_per_m2": -12.5, "asymmetry": 0.24, "Vzz_axis": "towards a neighbouring O", "isotope": "139La", "quadrupole_coupling_size_MHz": 62.3, "highest_NQR_line_MHz": 13.3}, "O1": {"Vzz_1e21_V_per_m2": -1.4, "asymmetry": 0.63, "isotope": "17O", "quadrupole_coupling_size_MHz": 0.868, "highest_NQR_line_MHz": 0.244}, "O2": {"Vzz_1e21_V_per_m2": -3.33, "asymmetry": 0.19, "isotope": "17O", "quadrupole_coupling_size_MHz": 2.06, "highest_NQR_line_MHz": 0.614}, "O3": {"Vzz_1e21_V_per_m2": -1.43, "asymmetry": 0.08, "isotope": "17O", "quadrupole_coupling_size_MHz": 0.883, "highest_NQR_line_MHz": 0.264}, "O4": {"Vzz_1e21_V_per_m2": 2.89, "asymmetry": 0.98, "isotope": "17O", "quadrupole_coupling_size_MHz": 1.79, "highest_NQR_line_MHz": 0.475}}}, "structure": {"cell": {"a": 10.267, "b": 3.614, "c": 11.965}, "sites": [["Ca", "4c", 0.2514, 0.25, 0.1394], ["La", "4c", 0.0643, 0.25, 0.8767], ["La", "4c", 0.1046, 0.25, 0.3914], ["O", "4c", 0.0587, 0.25, 0.5937], ["O", "4c", 0.2668, 0.25, 0.7946], ["O", "4c", 0.3358, 0.25, 0.504], ["O", "4c", 0.5389, 0.25, 0.302]], "relaxed_in": "r²SCAN", "starting_structure": "a guess, made by putting other elements into a known structure and scaling its cell"}, "ground_state": {"method": "r²SCAN", "program": "dft", "energy_above_hull_meV_per_atom": 131, "magnetic_order": "none"}, "notes_on_the_results": {"notes": ["Where the asymmetry is near 1, Vzz's sign and axis say little.", "The remaining notes are on the crystal's structure and ground state.", "The crystal's relaxation moved far from the starting structure."]}, "run_times": {"this_property": ["r²SCAN single point with electric field gradients (28 atoms, 80 k-points): 13 s on 16 vCPUs (AMD EPYC)."]}}